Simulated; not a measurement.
{"formula": "AgAu4Zn2", "space_group": "I4/mmm", "property": "optical response and colour of a metal", "method": {"name": "r²SCAN", "program": "dft", "known_error": "In our tests on 21 metals, its reflectance near 633 nm missed the measured one by 4 percentage points in the median, but by 19 to 28 in copper, TiN and AuAl₂, and in an earlier test by 38 in VN."}, "notes": ["The spectrum is that of independent particles, without local fields or spin–orbit coupling. The free electrons' damping isn't calculated, but taken as 0.1 eV. The transitions between bands are smeared by 0.1 eV, and their lifetimes, which would smooth peaks and dips, are left out.", "A reflectance is a flat surface's at normal incidence, and the colour is that of its mirror reflection in daylight. They and ε are means over polarisations. The film is free-standing and has that mean ε, and the sunlight is AM1.5G. The sphere is far smaller than the wavelength, and a value for a range is a mean over photon energy.", "r²SCAN puts the filled d bands of Au too high, so any transitions from them begin too low, in a true metal by some tenths of an eV.", "The lowest plasmon is taken as the first energy at which ε₁ rises through zero with an ε₂ under 2, or under 5 if that zero is sharp."], "structure": {"cell": {"a": 5.638, "c": 7.841}, "sites": [["Ag", "2a", 0, 0, 0], ["Au", "8f", 0.25, 0.25, 0.25], ["Zn", "4c", 0, 0.5, 0]], "relaxed_in": "r²SCAN", "starting_structure": "a calculated one from the Alexandria database"}, "values": {"unscreened_plasma_energy_of_free_electrons_eV": 6.35, "least_unscreened_plasma_energy_over_polarisations_eV": 6.26, "polarisation_of_plasmon_and_onset": "none, as they are those of the mean ε", "lowest_plasmon_eV": null, "interband_onset_eV": null, "reflectance_percent": {"450 nm": 61, "550 nm": 71, "633 nm": 81, "650 nm": 81}, "permittivity_at_633_nm": {"ε1": -19, "ε2": 11}, "interband_ε2": {"0.5 eV": 62, "0.75 eV": 83, "1 eV": 61, "1.25 eV": 34, "1.5 eV": 21, "2 eV": 9.2, "3 eV": 7.4, "5 eV": 4.2}, "plasmonic_quality_−ε1/ε2_at_633_nm": 1.8, "colour_CIELAB": {"L*": 88, "a*": 5, "b*": 9, "C*": 10}, "sunlight_absorbed_by_an_opaque_piece_percent": 23, "daylight_through_a_10_nm_film_percent": 35, "width_of_hyperbolic_range_eV": 0.0, "absorption_of_a_small_sphere_in_water_um2_per_um3": {"400 to 700 nm": 22, "700 to 1350 nm": 2.3}, "mean_interband_ε2_from_800_to_2500_nm": 54}, "ground_state": {"method": "r²SCAN", "program": "dft", "energy_above_hull_meV_per_atom": 61, "magnetic_order": "none"}, "notes_on_the_results": {"notes": ["The free electrons' plasma energy is 6.35 eV (6.4 across c and 6.3 along c). The mean ε₁ first rises through zero at 8.33 eV, but with an ε₂ of 2.6 that is too damped to count as a plasmon. With such a loss a zero counts only if its width is under a fifth of its energy, and this one's width is more than that energy. The mean ε has no plasmon up to 21 eV.", "Up to 8 eV, the mean ε₂ of the transitions between bands has a local peak of 86 at 0.7 eV. It is already over 1 at 0.3 eV, the lowest energy that is looked at, so no onset is given.", "At 633 nm, depending on the polarisation, it reflects 82% across c and 80% along c, a contrast of 2 points.", "The absorption of a small sphere of it in water has no strong, clear peak between 0.5 and 5 eV, but rises to 99 μm² per μm³ by 5 eV. The sphere's plasmon needs ε₁ near −3.5 and a small ε₂.", "From 5.51 eV to 6.24 eV, ε₁ is negative for one polarisation and positive for another, and that is the widest of several such stretches. But to count as hyperbolic it has to be larger in size than ε₂ in both, and no such range is 0.05 eV wide. Within that stretch it comes nearest at 5.92 eV, where ε is −0.62 + 3.4i across c and 0.27 + 4.2i along c."]}, "run_times": {"this_property": ["r²SCAN single point with independent-particle optics (7 atoms, 8×8×8 k-mesh, 99 bands, k·p interpolation between the k-points): 61 s on 4 vCPUs (AMD EPYC)."]}}